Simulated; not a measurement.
{"formula": "CsKS3", "space_group": "Cmc2_1", "property": "electric field gradients and quadrupole couplings", "method": {"name": "r²SCAN+rVV10", "program": "dft", "known_error": "In our tests on 74 crystals, 83 quadrupole couplings of various elements lay typically 10% from the measured ones, and within 25% four times in five, though small ones can be far off."}, "notes": ["The gradients are for atoms at rest. Vzz is the tensor's principal value of largest size. A coupling is the size of eQVzz/h, for the isotope's tabulated quadrupole moment Q (Stone, IAEA, INDC(NDS)-0833, 2021). A site's number counts its element's sites in the structure's order.", "The remaining notes are on the crystal's structure and ground state.", "The gap in r²SCAN+rVV10 is typically 20 to 30% too narrow, by our tests."], "caution": "Some of these results are doubtful; see the notes after them.", "values": {"sites": {"Cs": {"Vzz_1e21_V_per_m2": 4.08, "asymmetry": 0.82, "isotope": "133Cs", "quadrupole_coupling_size_MHz": 0.338, "highest_NQR_line_MHz": 0.067}, "K": {"Vzz_1e21_V_per_m2": -0.55, "asymmetry": 0.3, "Vzz_axis": "towards a neighbouring S", "isotope": "39K", "quadrupole_coupling_size_MHz": 0.8, "highest_NQR_line_MHz": 0.406}, "S1": {"Vzz_1e21_V_per_m2": -28.5, "asymmetry": 0.49, "isotope": "33S", "quadrupole_coupling_size_MHz": 47.8, "highest_NQR_line_MHz": 24.9}, "S2": {"Vzz_1e21_V_per_m2": 27.1, "asymmetry": 0.1, "isotope": "33S", "quadrupole_coupling_size_MHz": 45.5, "highest_NQR_line_MHz": 22.8}}}, "structure": {"cell": {"a": 7.742, "b": 10.09, "c": 7.626}, "sites": [["Cs", "4a", 0, 0.0584, 0], ["K", "4a", 0, 0.3944, 0.2217], ["S", "4a", 0, 0.2941, 0.6752], ["S", "8b", 0.2138, 0.3353, 0.8327]], "relaxed_in": "r²SCAN+rVV10", "starting_structure": "a calculated one, made by putting other elements into a structure from the Materials Project or the Crystallography Open Database and relaxing it with the learned potential PET-OMat"}, "ground_state": {"method": "r²SCAN+rVV10", "program": "dft", "energy_above_hull_meV_per_atom": 0, "magnetic_order": "none"}, "notes_on_the_results": {"notes": ["Where the asymmetry is near 1, Vzz's sign and axis say little."]}, "run_times": {"this_property": ["r²SCAN+rVV10 single point with electric field gradients (10 atoms, 128 k-points): 11 s on 4 vCPUs (AMD EPYC)."]}}